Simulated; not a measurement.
{"formula": "Tm3Fe4Ge4", "space_group": "Immm", "property": "magnetic ground state among collinear orders", "method": {"name": "r²SCAN", "program": "our DFT code", "known_error": "On metals of V to Ni other than oxides and halides in our tests, it told rightly whether a magnet has a net moment or is an antiferromagnet in 82 of 96, made strong magnets' net moments 14% too large on average, and gave moments to 13 of 22 that have no magnetic order. Its competing phases and elements may have used one too. Put on one zero, their energies agreed within 0.13 meV per atom in nine of ten, but about one magnetic run in fifty ended in another state."}, "notes": ["The moments are spins alone, and a site's is that within a sphere whose radius is about 0.4 of its atom's shortest bond.", "A label such as Tm2 counts that element's sites, in the structure's order.", "Tm is calculated as trivalent, with its 4f electrons held in the core, so their moment and levels are left out. Its PAW file is pslibrary's, regenerated with an added f projector that was set by agreement with VASP.", "r²SCAN puts the magnetic metals Cr, Fe and Co too low in energy beside many of their compounds, so one that has been made can seem unstable, most of all where that element is among its competing phases.", "r²SCAN can give a metal moments that are too large, or that the real one lacks, and can choose the wrong order."], "caution": "Some of these results are doubtful; see the notes after them.", "structure": {"cell": {"a": 4.139, "b": 6.775, "c": 13.409}, "sites": [["Tm", "2a", 0, 0, 0], ["Tm", "4j", 0.5, 0, 0.3725], ["Fe", "8l", 0, 0.3218, 0.3273], ["Ge", "4h", 0, 0.1952, 0.5], ["Ge", "4i", 0, 0, 0.2227]], "relaxed_in": "r²SCAN", "starting_structure": "a calculated one from the Materials Project"}, "values": {"magnetic_order_without_4f_moments": "antiferromagnetic", "kind_of_order_is_decided_in_this_method": true, "net_moment_without_4f_moments_μB_per_formula_unit": 0.0, "site_moments_without_4f_moments_μB": {"Tm2": [0.05, -0.05], "Fe": [2.62, -2.62]}, "list_of_orders": [{"order": "the ground state's order (spins opposed in none of the Fe–Fe pairs at 2.49 Å, half at 2.92 Å, all at 4.36 Å, half at 4.40 Å and all at 4.81 Å)", "energy_meV_per_magnetic_atom": -49}, {"order": "spins opposed in none of the Fe–Fe pairs at 2.49 Å, half at 2.92 Å, all at 4.36 Å, half at 4.40 Å and none at 4.81 Å", "energy_meV_per_magnetic_atom": -36}, {"order": "spins opposed in none of the Fe–Fe pairs at 2.49 Å, none at 2.92 Å, none at 4.36 Å, none at 4.40 Å and all at 4.81 Å", "energy_meV_per_magnetic_atom": -11.7}, {"order": "spins opposed in none of the Fe–Fe pairs at 2.49 Å, half at 2.92 Å, none at 4.36 Å, half at 4.40 Å and all at 4.81 Å", "energy_meV_per_magnetic_atom": -4.0}, {"order": "parallel spins", "energy_meV_per_magnetic_atom": 0}, {"order": "spins opposed in all of the Fe–Fe pairs at 2.49 Å, none at 2.92 Å, all at 4.36 Å, all at 4.40 Å and none at 4.81 Å", "energy_meV_per_magnetic_atom": 129}]}, "ground_state": {"method": "r²SCAN", "program": "our DFT code", "energy_above_hull_meV_per_atom": 26}, "notes_on_the_results": {"notes": ["By their coarse meshes of k-points, the list's energies can be several meV off.", "Spins are parallel out to 2.41 Å, and opposed in half of the Fe–Fe pairs at 3.09 Å and in all at 4.14 Å.", "This is the lowest state found from 18 collinear starts. The list's distances and energies, per Fe, are from rougher runs with fewer k-points, on the structure relaxed from parallel spins. With the two compared states relaxed and with the full k-points, this state lies 78 meV per Fe below parallel spins. The list leaves out further states, from +12.0 up."]}}